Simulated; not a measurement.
{"formula": "KNa3Al4Se6", "space_group": "C2/m", "property": "electric field gradients and quadrupole couplings", "method": {"name": "r²SCAN+rVV10", "program": "dft", "known_error": "In our tests on 74 crystals, 83 quadrupole couplings of various elements lay typically 10% from the measured ones, and within 25% four times in five, though small ones can be far off."}, "notes": ["The gradients are for atoms at rest. Vzz is the tensor's principal value of largest size. A coupling is the size of eQVzz/h, for the isotope's tabulated quadrupole moment Q (Stone, IAEA, INDC(NDS)-0833, 2021). A site's number counts its element's sites in the structure's order.", "The remaining notes are on the crystal's structure and ground state.", "The gap in r²SCAN+rVV10 is typically 20 to 30% too narrow, by our tests."], "structure": {"cell": {"a": 6.882, "b": 11.913, "c": 8.76, "beta": 105.22}, "sites": [["K", "2a", 0, 0, 0], ["Na", "2d", 0, 0.5, 0.5], ["Na", "4h", 0, 0.158, 0.5], ["Al", "8j", 0.0499, 0.3324, 0.1518], ["Se", "4i", 0.2636, 0, 0.7299], ["Se", "8j", 0.2319, 0.323, 0.7273]], "relaxed_in": "r²SCAN+rVV10", "starting_structure": "a calculated one, made by putting other elements into a structure from the Materials Project or the Crystallography Open Database and relaxing it with the learned potential PET-OMat"}, "values": {"sites": {"K": {"Vzz_1e21_V_per_m2": -1.59, "asymmetry": 0.01, "isotope": "39K", "quadrupole_coupling_size_MHz": 2.32, "highest_NQR_line_MHz": 1.16}, "Na1": {"Vzz_1e21_V_per_m2": -0.9, "asymmetry": 0.01, "isotope": "23Na", "quadrupole_coupling_size_MHz": 2.25, "highest_NQR_line_MHz": 1.13}, "Na2": {"Vzz_1e21_V_per_m2": 0.44, "asymmetry": 0.71, "isotope": "23Na", "quadrupole_coupling_size_MHz": 1.1, "highest_NQR_line_MHz": 0.595}, "Al": {"Vzz_1e21_V_per_m2": -3.43, "asymmetry": 0.06, "Vzz_axis": "towards a neighbouring Al", "isotope": "27Al", "quadrupole_coupling_size_MHz": 12.1, "highest_NQR_line_MHz": 3.64}, "Se1": {"Vzz_1e21_V_per_m2": -13.9, "asymmetry": 0.7}, "Se2": {"Vzz_1e21_V_per_m2": -14.1, "asymmetry": 0.72}}}, "ground_state": {"method": "r²SCAN+rVV10", "program": "dft", "energy_above_hull_meV_per_atom": 14, "magnetic_order": "none"}, "notes_on_the_results": {"notes": ["Among the atoms of Al, Vzz lies along 2 different directions.", "By Löwdin's projections, Al's p orbital along the axis of Vzz holds 0.79 electrons, and the two across it 0.51 each on average. These counts move charge from anions to cations, so they compare only between sites with like neighbours, and to about 0.03 electron. In our tests such counts followed large changes of a gradient, but not always those of about 10%."]}, "run_times": {"this_property": ["r²SCAN+rVV10 single point with electric field gradients (14 atoms, 135 k-points): 12 s on 16 vCPUs (Intel Xeon).", "r²SCAN+rVV10 single point (14 atoms, 135 k-points): 18 s on 16 vCPUs (Intel Xeon).", "Together these used 8.0 vCPU-minutes."]}}